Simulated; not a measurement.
{"series": "Loss of OMe from M(OMe)3 as a radical, in the gas", "what_changes": "the central atom, M", "about": "These values are gathered from the members' own records, and the series may have further members that aren't given here. A pair of members is compared in the methods that have both. The methods disagree on it if two put it in opposite orders, each by more than any stated margin, and it's otherwise too close to tell if one is within that margin. Signs are counted likewise. A percentage is null where the mean size is within the margin. Agreement between methods doesn't show that they're right.", "quantities": [{"quantity": "the reaction's enthalpy at 298 K, in kJ/mol", "methods_and_checks": [{"for": ["Sc(OMe)3", "Y(OMe)3", "La(OMe)3", "Lu(OMe)3"], "about": "Single points, in Gaussian bases, on PBE0-D3(BJ) structures, with shared vibrational and spin–orbit terms. CCSD(T) is in a triple-zeta basis, with MP2's correction to quadruple zeta. A member may never have been made. The check that follows covers only the members that are marked as within it. On 30 measured transition metals' bond enthalpies (nearly all to F, Cl or methyl, and none of them to Zr or Hf), ωB97M-V is off by a mean of 18 kJ/mol (4.8%), and passes the marks that were set beforehand."}, {"for": ["B(OMe)3", "Al(OMe)3", "Ga(OMe)3", "In(OMe)3", "P(OMe)3", "As(OMe)3", "Sb(OMe)3", "Bi(OMe)3"], "about": "Single points, in Gaussian bases, on PBE0-D3(BJ) structures, with shared vibrational and spin–orbit terms. CCSD(T) is in a triple-zeta basis, with MP2's correction to quadruple zeta. A member may never have been made. The check that follows covers only the members that are marked as within it. On 36 measured main-group bond enthalpies (nearly all to H, halogens or alkyls, and none of them to Ga or In), ωB97M-V is off by a mean of 10 kJ/mol (3.1%), and passes the marks that were set beforehand."}], "members": [{"member": "Sc(OMe)3", "ωB97M-V": 468.3, "PBE0-D3(BJ)": 449.2, "r²SCAN-D4": 450.5, "ωB97M(2)": 466.9, "CCSD(T)": 486.2}, {"member": "Y(OMe)3", "ωB97M-V": 460.0, "PBE0-D3(BJ)": 432.8, "r²SCAN-D4": 432.5, "ωB97M(2)": 451.0, "CCSD(T)": 462.6}, {"member": "La(OMe)3", "ωB97M-V": 449.2, "PBE0-D3(BJ)": 424.0, "r²SCAN-D4": 423.6, "ωB97M(2)": 440.1, "CCSD(T)": 445.4}, {"member": "Lu(OMe)3", "ωB97M-V": 444.0, "PBE0-D3(BJ)": 417.8, "r²SCAN-D4": 420.9, "ωB97M(2)": 432.2, "CCSD(T)": 446.7}, {"member": "B(OMe)3", "ωB97M-V": 564.3, "PBE0-D3(BJ)": 534.5, "r²SCAN-D4": 526.1, "ωB97M(2)": 564.0, "CCSD(T)": 566.4}, {"member": "Al(OMe)3", "ωB97M-V": 478.5, "PBE0-D3(BJ)": 444.9, "r²SCAN-D4": 443.5, "ωB97M(2)": 472.5, "CCSD(T)": 481.7}, {"member": "Ga(OMe)3", "ωB97M-V": 354.0, "PBE0-D3(BJ)": 336.3, "r²SCAN-D4": 329.1, "ωB97M(2)": 366.7, "CCSD(T)": 376.6}, {"member": "In(OMe)3", "ωB97M-V": 273.2, "PBE0-D3(BJ)": 250.6, "r²SCAN-D4": 242.5, "ωB97M(2)": 282.4, "CCSD(T)": 286.1}, {"member": "P(OMe)3", "ωB97M-V": 385.1, "PBE0-D3(BJ)": 361.6, "r²SCAN-D4": 356.3, "ωB97M(2)": 390.1, "CCSD(T)": 390.9}, {"member": "As(OMe)3", "ωB97M-V": 318.4, "PBE0-D3(BJ)": 304.7, "r²SCAN-D4": 302.9, "ωB97M(2)": 330.4, "CCSD(T)": 328.6}, {"member": "Sb(OMe)3", "ωB97M-V": 313.2, "PBE0-D3(BJ)": 299.1, "r²SCAN-D4": 297.8, "ωB97M(2)": 323.6, "CCSD(T)": 323.5}, {"member": "Bi(OMe)3", "ωB97M-V": 266.0, "PBE0-D3(BJ)": 255.8, "r²SCAN-D4": 255.3, "ωB97M(2)": 277.1, "CCSD(T)": 278.4}], "agreement": {"margin": 4.0, "all methods": {"on_each_member's_sign": {"agree": 12, "disagree": 0}, "on_each_pair's_order": {"agree": 63, "disagree": 2, "too_close_to_tell": 1}}, "PBE0-D3(BJ) against ωB97M-V": {"on_each_member's_sign": {"agree": 12, "disagree": 0}, "on_each_pair's_order": {"agree": 64, "disagree": 2}, "mean_difference": -21.9, "mean_absolute_difference_as_percent_of_the_mean_size": 5.5, "mean_absolute_difference_in_changes_between_members_as_percent_of_their_mean_size": 7.6}, "r²SCAN-D4 against ωB97M-V": {"on_each_member's_sign": {"agree": 12, "disagree": 0}, "on_each_pair's_order": {"agree": 63, "disagree": 2, "too_close_to_tell": 1}, "mean_difference": -24.4, "mean_absolute_difference_as_percent_of_the_mean_size": 6.1, "mean_absolute_difference_in_changes_between_members_as_percent_of_their_mean_size": 9.0}, "ωB97M(2) against ωB97M-V": {"on_each_member's_sign": {"agree": 12, "disagree": 0}, "on_each_pair's_order": {"agree": 66, "disagree": 0}, "mean_difference": 1.9, "mean_absolute_difference_as_percent_of_the_mean_size": 2.1, "mean_absolute_difference_in_changes_between_members_as_percent_of_their_mean_size": 9.9}, "CCSD(T) against ωB97M-V": {"on_each_member's_sign": {"agree": 12, "disagree": 0}, "on_each_pair's_order": {"agree": 64, "disagree": 1, "too_close_to_tell": 1}, "mean_difference": 8.24, "mean_absolute_difference_as_percent_of_the_mean_size": 2.2, "mean_absolute_difference_in_changes_between_members_as_percent_of_their_mean_size": 8.0}}}, {"quantity": "the length of the bond that breaks, in Å", "methods_and_checks": ["Relaxed in PBE0-D3(BJ), in the DFT code. On 33 measured gas-phase bond lengths, PBE0-D3(BJ) is off by a mean of 0.009 Å (0.5%), and passes the marks that were set beforehand."], "members": [{"member": "Sc(OMe)3", "PBE0-D3(BJ)": 1.87}, {"member": "Y(OMe)3", "PBE0-D3(BJ)": 2.025}, {"member": "La(OMe)3", "PBE0-D3(BJ)": 2.146}, {"member": "Lu(OMe)3", "PBE0-D3(BJ)": 1.989}, {"member": "B(OMe)3", "PBE0-D3(BJ)": 1.363}, {"member": "Al(OMe)3", "PBE0-D3(BJ)": 1.678}, {"member": "Ga(OMe)3", "PBE0-D3(BJ)": 1.76}, {"member": "In(OMe)3", "PBE0-D3(BJ)": 1.973}, {"member": "P(OMe)3", "PBE0-D3(BJ)": 1.643}, {"member": "As(OMe)3", "PBE0-D3(BJ)": 1.79}, {"member": "Sb(OMe)3", "PBE0-D3(BJ)": 1.96}, {"member": "Bi(OMe)3", "PBE0-D3(BJ)": 2.053}]}]}